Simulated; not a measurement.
{"formula": "Ca3Pt8In", "space_group": "R3m", "property": "relaxed structure and formation energy", "method": {"name": "r²SCAN", "program": "our DFT code", "known_error": "On alloys and other crystals with few anions or none in our tests, it missed measured formation enthalpies by 0.05 eV per atom and volumes by 1.5% on average. Its competing phases and elements may have used any of our builds. Put on one zero, their energies agreed within 0.13 meV per atom in nine of ten, but about one magnetic run in fifty ended in another state."}, "notes": ["A learned potential took the relaxation's first steps, and DFT finished it. No distortion of lower symmetry was looked for, except any that an order of spins or orbitals brings, so the crystal may be unstable against one.", "The values with spin–orbit coupling rest on a further run, with no atom moved. All the others leave it out. In our tests on six compounds, our DFT code and VASP differed by 0.01 eV per atom on average in the coupling's effect on the formation energy.", "The hull is built from a list of measured and predicted phases of these elements, in the same method. Most of those were relaxed by a learned potential and then loosely by DFT, which in a few left the potential's cell as it was.", "In our tests the cohesive energies of 22 transition metals missed by 0.4 eV per atom on average, and a compound carries its elements' errors in proportion.", "The states at the Fermi level are averaged over about 0.1 eV.", "A label such as Ca1 counts that element's sites, in the structure's order.", "The formation energy is relative to fcc Ca, fcc Pt and tetragonal In.", "Our list of phases has no other structure of this formula, so none was compared."], "values": {"formation_energy_eV_per_atom": -0.887, "energy_above_hull_meV_per_atom": 12, "cohesive_energy_eV_per_atom": 5.4, "band_gap_eV": 0.0, "states_at_fermi_level_per_eV_per_atom": 0.45, "unenhanced_sommerfeld_coefficient_mJ_per_K2_per_mol_of_atoms": 1.05, "density_g_per_cm3": 13.47, "volume_Å3_per_atom": 18.45, "magnetic_order": "none", "formation_energy_with_spin_orbit_eV_per_atom": -0.859, "band_gap_with_spin_orbit_eV": 0.0, "states_at_fermi_level_with_spin_orbit_per_eV_per_atom": 0.45, "dimensions_of_bonding": 3, "is_polar": true, "nearest_neighbours_Å": {"Pt–Pt": 2.68, "Ca–Pt": 3.1, "Pt–In": 3.14}, "neighbours": {"Ca1": "12 Pt (3 at 3.10, 3 at 3.15 and 6 at 3.19 Å), 3 In at 3.27 Å and 1 Ca at 3.37 Å", "Ca2": "12 Pt at 3.16 Å and 4 Ca (3 at 3.33 and 1 at 3.37 Å)", "Ca3": "12 Pt (6 at 3.12, 3 at 3.17 and 3 at 3.24 Å), 1 In at 3.24 Å and 3 Ca at 3.33 Å", "Pt1": "6 Pt (3 at 2.69 and 3 at 2.70 Å), 3 Ca at 3.15 Å and 3 In at 3.16 Å [icosahedron]", "Pt2": "6 Pt (3 at 2.69 and 3 at 2.70 Å) and 6 Ca (3 at 3.16 and 3 at 3.17 Å) [icosahedron]", "Pt3": "6 Pt (3 at 2.69 and 3 at 2.70 Å), 4 Ca (1 at 3.10, 2 at 3.12 and 1 at 3.16 Å) and 2 In at 3.17 Å [icosahedron]", "Pt4": "6 Pt at 2.68 to 2.71 Å, 1 In at 3.14 Å and 5 Ca (2 at 3.16, 2 at 3.19 and 1 at 3.24 Å) [icosahedron]", "In": "12 Pt (3 at 3.14, 3 at 3.16 and 6 at 3.17 Å) and 4 Ca (1 at 3.24 and 3 at 3.27 Å)"}, "lowest_mixture_of_other_formulas": [{"formula": "CaPt2", "space_group": "Fd-3m", "share_of_atoms": 0.625, "formation_energy_eV_per_atom": -1.024, "structure_is_from": "the Materials Project"}, {"formula": "Pt3In2", "space_group": "P6_3/mmc", "share_of_atoms": 0.208, "formation_energy_eV_per_atom": -0.583, "structure_is_from": "the Materials Project"}, {"formula": "CaPt3", "space_group": "R-3m", "share_of_atoms": 0.167, "formation_energy_eV_per_atom": -0.824, "structure_is_by_analogy": true}], "energy_above_that_mixture_meV_per_atom": 12}, "structure": {"cell": {"a": 5.389, "c": 26.413}, "sites": [["Ca", "3a", 0, 0, 0], ["Ca", "3a", 0, 0, 0.1276], ["Ca", "3a", 0, 0, 0.5054], ["Pt", "3a", 0, 0, 0.3148], ["Pt", "3a", 0, 0, 0.8149], ["Pt", "9b", 0.1665, 0.8335, 0.8985], ["Pt", "9b", 0.1675, 0.8325, 0.3981], ["In", "3a", 0, 0, 0.6281]], "relaxed_in": "r²SCAN", "before_relaxation": {"source": "a calculated one from the Alexandria database", "space_group": "R3m", "cell": {"a": 5.445, "c": 26.518}, "sites": [["Ca", "3a", 0, 0, 0], ["Ca", "3a", 0, 0, 0.1271], ["Ca", "3a", 0, 0, 0.505], ["Pt", "3a", 0, 0, 0.3145], ["Pt", "3a", 0, 0, 0.8146], ["Pt", "9b", 0.1665, 0.8335, 0.8982], ["Pt", "9b", 0.1675, 0.8325, 0.3977], ["In", "3a", 0, 0, 0.6273]]}}, "notes_on_the_results": {"notes": ["The relaxed crystal is itself among the listed phases, one from Alexandria.", "No lower state came from starting with parallel spins."]}, "run_times": {"relaxation_and_ground_state": ["The learned potential PET-MAD, first guess at the structure, which DFT may not use (12 atoms): 17 s on 4 vCPUs (Intel Xeon).", "Our DFT code, r²SCAN single point, 5 runs (12 atoms): from 12 s (49 k-points, spin-polarised) to 38 s (500 k-points) on 4 vCPUs (AMD EPYC), summing to 2.1 min.", "Our DFT code, r²SCAN relaxation (12 atoms, 196 k-points, 5 steps): 11 s on 16 vCPUs (AMD EPYC).", "Our DFT code, r²SCAN single point with band energies (12 atoms, 242 k-points, bands at 98 k-points): 18 s on 16 vCPUs (AMD EPYC).", "Our DFT code, r²SCAN single point with density of states (12 atoms, 108 k-points, 864-point k-mesh for the density of states): 13 s on 16 vCPUs (AMD EPYC).", "Our DFT code, r²SCAN+SOC single point with density of states (12 atoms, 108 k-points, 864-point k-mesh for the density of states): 45 s on 16 vCPUs (AMD EPYC).", "Together these used 33 vCPU-minutes."]}}